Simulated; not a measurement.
{"formula": "CsNiBr3", "space_group": "P6_3/mmc", "property": "Raman spectrum", "method": {"name": "harmonic modes at Γ, from force constants by displacements in r²SCAN+U+rVV10, and Raman tensors by perturbation theory in PBEsol, with Placzek's formula for a powder's areas at 532 nm and 300 K, off resonance", "program": "The DFT code, with our own scripts for the modes, their symmetries and their areas", "known_error": "In our tests on 11 magnets with a gap, ten of them with a U, half of 62 measured Raman lines were met within 1.2%, and nine in ten within 3.8%."}, "notes": ["Strongest means of largest area. Widths aren't calculated, and a narrow line may stand taller.", "At third order the DFT code takes a magnet only in a GGA without a U, whose gap is usually far too narrow, and the response may then be several times too large. So the lines' areas, the permittivity and any longitudinal frequency are unsettled, and nothing that rests on them counts as a value.", "Only a few kinds of bond are examined in naming a mode's motion, so it may also stretch others.", "The magnetic order has less symmetry than the atoms, and the modes are averaged over its domains, so any splitting that it causes is left out.", "Scattering by magnons is left out.", "The remaining notes are on the crystal's structure and ground state.", "In our tests on five chlorides and bromides, the gap in r²SCAN with a U was up to 1.5 eV too narrow.", "r²SCAN+U+rVV10 can choose the wrong magnetic order, or give one to a crystal that really has none."], "caution": "Some of these results are doubtful; see the notes after them.", "values": {"lines_allowed_by_symmetry": 5, "strongest_line_cm-1": null, "strongest_line_percent_of_area": null, "strongest_line_efficiency_1e-9_per_cm_per_sr": null, "total_efficiency_1e-9_per_cm_per_sr": null, "lines": [{"frequency_cm-1": 49, "symmetry": "E2g", "area_percent_of_strongest": null, "kinetic_energy_and_motion": "Cs 86%"}, {"frequency_cm-1": 86, "symmetry": "E1g", "area_percent_of_strongest": null, "kinetic_energy_and_motion": "Br 100%"}, {"frequency_cm-1": 94, "symmetry": "E2g", "area_percent_of_strongest": null, "kinetic_energy_and_motion": "Br 88%"}, {"frequency_cm-1": 121, "symmetry": "E2g", "area_percent_of_strongest": null, "kinetic_energy_and_motion": "Br 98%"}, {"frequency_cm-1": 169, "symmetry": "A1g", "area_percent_of_strongest": null, "kinetic_energy_and_motion": "Br 100%; stretches Ni–Br"}], "optical_modes_by_where_symmetry_allows_them": {"Raman": "A1g + E1g + 3E2g", "infrared": "2A2u + 3E1u", "neither Raman nor infrared": "A2g + 2B1g + B1u + 2B2u + 2E2u"}, "mean_electronic_permittivity_in_PBEsol": null}, "structure": {"cell": {"a": 7.453, "c": 6.225}, "sites": [["Cs", "2c", "1/3", "2/3", 0.25], ["Ni", "2a", 0, 0, 0], ["Br", "6h", 0.842, 0.684, 0.25]], "relaxed_in": "r²SCAN+U+rVV10 (U = 2.4 eV on Ni)", "starting_structure": "a measured one from the Crystallography Open Database"}, "ground_state": {"method": "r²SCAN+U+rVV10", "program": "dft", "energy_above_hull_meV_per_atom": 0, "magnetic_order": "antiferromagnetic"}, "notes_on_the_results": {"notes": ["Its lines under 50 cm⁻¹ aren't counted among the strongest, in the shares or in the efficiencies. They lie close to the laser's own line, and their areas go nearly as the inverse square of an unsure frequency. As calculated, and in percent of the strongest line above 50 cm⁻¹, the area is under 1 at 49 cm⁻¹.", "By the unsettled areas, the line of largest area above 50 cm⁻¹, at 121 cm⁻¹ and of symmetry E2g, has an efficiency of 2150 × 10⁻⁹ per cm and steradian, and 53% of the area of all the lines above 50 cm⁻¹. Together, they have 4093 × 10⁻⁹ per cm and steradian.", "The line at 169 cm⁻¹ is 69% as strong as the strongest, so the calculation's error could make them change places.", "With a least direct gap of only 0.96 eV in PBEsol, the Raman strengths are rough, and in our test a gap of 1.2 eV gave ZnO the wrong strongest line. They grow fast as a gap narrows, so any error in the gap shows in them, and a laser of 2.33 eV that is near the real gap, or above it, gives other strengths, by resonance.", "A separate calculation of its harmonic spectrum, by frozen waves, found no imaginary mode at its own wavevectors."]}, "run_times": {"this_property": ["r²SCAN+U+rVV10 finite-difference Γ-point phonons with their ground state (20 atoms, 36 k-points, spin-polarised): 7.9 min on 16 vCPUs (Intel Xeon).", "PBEsol single point (20 atoms, 18 k-points, spin-polarised): 22 s on 4 vCPUs (Intel Xeon).", "PBEsol single point (20 atoms, 90 k-points, spin-polarised): 17 s on 16 vCPUs (Intel Xeon).", "PBEsol DFPT Raman tensors and χ⁽²⁾ with their ground state (20 atoms, 24 k-points, 144-point k-mesh for the field's response in a reduced basis, spin-polarised): 35 min on 16 vCPUs (Intel Xeon).", "PBEsol single point with band energies, 2 runs (20 atoms, 90 k-points, spin-polarised): 15 s (bands at 39 k-points) and 43 s (bands at 73 k-points) on 16 vCPUs.", "Together these used 12 vCPU-hours."]}}